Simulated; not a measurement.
{"material": "amorphous SiO₂/largely crystalline HfO₂ with an oxide layer of 75% Ba and 25% Dy", "family": "dipole layers between amorphous silica and largely crystalline hafnia", "design": {"dopant": "Ba", "codopant": "Dy", "share": 25}, "added_cations_1e14_per_cm2": {"Ba": 5.44, "Dy": 1.81}, "method": "Learned potentials made this structure. NEP89 quenched the two films, and PET-MAD relaxed them, and then, with every mass set to 25 u, melted the middle of the stack at 5000 K, held it at 3200 K for 4.5 ps, cooled it to 1400 K in 9 ps and then to 100 K, and relaxed it. r²SCAN in our DFT code at 500 eV (PAW, Γ point, dipole correction) then relaxed it for up to 12 steps, towards 0.12 eV/Å. Atoms tagged 0 stayed where the potentials put them, and those tagged 2 moved as one body. The undoped stacks' and crystalline oxides' values were calculated beforehand in our DFT code, with the same PAW files. A threshold shift is the vacuum step of a blank, which is the same stack with a layer of HfO₂, less this stack's. The learned potential is poor for open 4f shells, so it melted Y in place of Dy, and only the DFT relaxation tells the two apart. There Dy is trivalent, with its 4f electrons held in the core, so their levels are left out of the gap.", "check_against_measurements": "This method missed its check: for six elements, differences between mean shifts were 0.32 V off, where 0.25 was allowed and predicting no change gives 0.44. That supports a large change's direction, and not its size. The other quantities are unchecked. No measured shift was compared for Ba. Measured with Dy alone, in other stacks: about −0.25 V from a 1 nm cap, of which an unknown share reached the interface (Van Elshocht et al., Journal of Vacuum Science and Technology B 27, 209, 2009).", "limits": "There is no silicon channel, gate metal or fixed charge, and the layer was put at the interface by hand. The potentials have no explicit long-range electrostatics. PET-MAD's energies favour large dipoles more than r²SCAN's do, so it probably exaggerates differences between layers. The slab's free faces can set its gap. The melt's height is fixed by an assumed volume for each oxide, which the added thickness mostly repeats.", "note": "This is one small glass. Its step scatters from glass to glass by 0.6 to 1.2 V, depending on the layer, so only the mean of many is a prediction. A state's shares are as our DFT code divides it among the atoms, and another division would give other shares.", "caution": "Some of these results are doubtful; see the notes after them.", "zero_of_the_shifts": "The blank only adds HfO₂ to HfO₂, which should shift nothing, yet its vacuum step lies 0.26 ± 0.05 V from that of the stack with no layer, for an unknown cause. So the zero of these shifts is unsure by about that much, and those from the blank were mostly more negative than the measured ones.", "threshold_shift_of_all_cells_V": {"mean": -1.202, "standard_error": 0.08, "cells": 128, "mean_from_the_stack_with_no_layer": -0.937}, "r2SCAN": {"vacuum_step_hafnia_less_silica_eV": -1.386, "slab_gap_eV": 3.366, "highest_filled_state_shares": {"O": 0.95, "Si": 0.04, "Hf": 0.0, "Ba": 0.01, "Dy": 0.0}, "lowest_empty_state_shares": {"O": 0.4, "Si": 0.0, "Hf": 0.6, "Ba": 0.0, "Dy": 0.0}, "threshold_shift_V": -0.472, "largest_force_left_eV_per_angstrom": 0.257, "dopants": {"Ba": {"effective_coordination_number": 5.53, "oxygen_bond_angstrom": 2.693, "share_of_its_oxygens_on_Si": 0.66, "share_of_its_oxygens_on_Hf": 0.44}, "Dy": {"effective_coordination_number": 5.34, "oxygen_bond_angstrom": 2.266, "share_of_its_oxygens_on_Si": 0.75, "share_of_its_oxygens_on_Hf": 0.5}}, "Si_O_Si_bridges": 40, "oxygens_on_one_Si": 16, "O_O_bonds": 0}, "structure_from_the_learned_potentials": {"cell_angstrom": [10.5, 10.5, 30.0], "elements": "O O Si O Si O O O O O Si Si O O O O O O O Si O O Si O O O O O Si O O O O Si O Si O Si O O Si O O O Si O O O Si O Si Si Si Si Si O O O O O O O O O Si Si Si Si O Si O Si Hf O O O Hf Hf O O O O O O Hf Hf O O O O O O O O O O O O O O O Hf Hf O O Hf Hf O O Hf Hf O O O Hf O O Hf Hf Hf O Hf O O O O O Hf O O Hf Hf O Hf O O O O Hf Hf O O Hf Hf O O O Ba O Ba Dy O O Dy Ba O O Ba Ba O Ba", "tags": "00010011011110000011101100110101000001010110010010111111110011111000000011221221212122212111122122222211211112222122112211212112221121111212111211111111111111111", "positions_angstrom": [[3.497, 2.172, 6.454], [4.709, 10.22, 8.781], [0.591, 2.062, 8.816], [7.628, 2.655, 9.616], [2.102, 1.363, 6.464], [1.678, 7.81, 5.356], [0.86, 2.069, 10.394], [3.831, 5.331, 12.519], [9.574, 1.588, 8.472], [8.635, 0.383, 10.631], [6.957, 4.092, 9.937], [9.072, 5.145, 11.779], [9.019, 5.635, 13.335], [1.025, 2.388, 5.798], [9.637, 4.157, 6.547], [4.038, 8.484, 6.008], [7.383, 0.137, 8.423], [5.687, 0.768, 6.614], [3.23, 5.351, 9.991], [3.11, 4.451, 11.348], [9.923, 6.214, 10.784], [10.448, 8.305, 9.089], [4.856, 2.384, 10.347], [7.707, 5.105, 10.931], [1.365, 6.654, 7.737], [8.922, 6.267, 8.167], [8.27, 8.154, 10.214], [2.361, 7.804, 10.005], [2.509, 8.99, 6.114], [10.45, 9.292, 11.601], [2.26, 10.498, 5.589], [3.384, 2.905, 10.897], [4.19, 7.248, 8.385], [8.236, 1.189, 9.291], [9.948, 6.637, 5.821], [6.011, 10.142, 7.755], [7.526, 5.428, 6.127], [3.75, 6.871, 9.851], [5.747, 3.474, 6.529], [8.135, 9.415, 12.626], [4.978, 2.168, 7.068], [10.231, 4.4, 15.423], [9.662, 3.638, 11.7], [4.911, 2.234, 8.711], [9.001, 5.64, 6.676], [9.231, 6.913, 15.731], [5.216, 6.1, 6.489], [1.629, 1.094, 8.012], [4.835, 1.043, 15.938], [0.963, 3.523, 8.176], [4.451, 6.888, 12.602], [9.339, 7.143, 9.507], [7.769, 0.49, 15.831], [0.633, 2.944, 11.802], [9.042, 5.392, 15.091], [1.572, 4.294, 11.872], [5.648, 3.73, 10.775], [0.791, 1.876, 12.952], [6.573, 4.87, 8.582], [2.074, 9.091, 7.667], [7.832, 1.59, 17.055], [5.146, 1.06, 11.155], [7.589, 4.905, 15.742], [8.529, 1.166, 14.615], [8.874, 9.338, 11.196], [6.244, 4.941, 6.974], [4.938, 7.596, 7.016], [1.471, 7.997, 8.662], [6.199, 8.6, 7.289], [1.042, 6.544, 6.138], [1.518, 5.007, 5.854], [0.704, 3.779, 6.573], [9.805, 9.034, 20.489], [3.683, 10.416, 15.854], [6.412, 6.528, 22.829], [9.912, 4.005, 22.639], [6.242, 4.02, 20.427], [8.161, 5.413, 23.121], [8.157, 9.292, 24.575], [8.187, 0.019, 20.968], [6.411, 4.004, 22.637], [8.16, 4.702, 20.746], [2.911, 6.528, 22.83], [1.074, 10.105, 16.986], [4.661, 5.414, 23.121], [1.16, 0.165, 23.107], [8.164, 6.853, 24.641], [0.009, 4.768, 18.615], [9.91, 1.285, 22.821], [1.304, 7.458, 16.92], [8.15, 7.879, 20.75], [6.392, 10.288, 19.012], [4.688, 5.296, 20.945], [4.658, 9.293, 24.579], [4.661, 6.852, 24.644], [1.146, 9.989, 20.936], [6.408, 9.256, 22.625], [4.659, 4.039, 24.59], [9.911, 6.531, 22.819], [4.659, 1.597, 24.635], [9.911, 9.259, 22.623], [6.412, 8.003, 24.211], [4.569, 6.679, 19.008], [4.437, 2.766, 20.425], [2.911, 9.254, 22.625], [10.248, 8.756, 16.363], [10.2, 3.83, 20.414], [4.192, 7.573, 17.185], [9.396, 9.838, 18.689], [1.16, 5.413, 23.12], [9.911, 8.001, 24.206], [1.162, 4.039, 24.592], [1.16, 1.597, 24.638], [3.365, 10.326, 18.794], [2.911, 8.002, 24.212], [2.91, 1.28, 22.819], [9.457, 2.357, 19.307], [4.918, 1.138, 19.355], [9.911, 2.747, 24.219], [6.41, 2.746, 24.217], [6.68, 2.359, 19.385], [2.815, 9.131, 17.228], [8.159, 4.039, 24.593], [1.421, 2.772, 20.243], [2.909, 4.004, 22.636], [6.315, 7.618, 18.824], [2.632, 7.834, 19.187], [4.659, 0.164, 23.105], [1.156, 6.852, 24.641], [6.41, 1.28, 22.823], [8.188, 0.884, 19.091], [2.856, 4.052, 20.529], [8.16, 1.597, 24.639], [3.002, 9.271, 20.541], [4.649, 10.48, 21.031], [1.207, 5.29, 20.983], [10.482, 7.446, 19.521], [1.159, 9.292, 24.577], [1.298, 6.343, 18.597], [8.16, 0.167, 23.106], [8.363, 9.542, 16.22], [0.282, 9.157, 14.564], [6.465, 8.858, 20.481], [2.91, 2.746, 24.215], [4.816, 7.242, 10.984], [5.921, 4.896, 18.561], [5.169, 2.409, 15.154], [0.974, 7.228, 13.05], [3.317, 7.98, 12.932], [8.333, 6.293, 18.574], [6.366, 3.391, 16.797], [6.178, 0.086, 15.568], [4.841, 1.712, 17.439], [9.969, 0.2, 13.352], [5.732, 9.877, 12.855], [4.633, 7.938, 20.666], [2.989, 5.17, 18.804], [0.303, 2.547, 16.968], [2.904, 10.455, 10.328], [5.736, 7.124, 13.492], [6.42, 7.639, 15.805]]}, "structure_after_r2SCAN": {"cell_angstrom": [10.5, 10.5, 30.0], "elements": "O O Si O Si O O O O O Si Si O O O O O O O Si O O Si O O O O O Si O O O O Si O Si O Si O O Si O O O Si O O O Si O Si Si Si Si Si O O O O O O O O O Si Si Si Si O Si O Si Hf O O O Hf Hf O O O O O O Hf Hf O O O O O O O O O O O O O O O Hf Hf O O Hf Hf O O Hf Hf O O O Hf O O Hf Hf Hf O Hf O O O O O Hf O O Hf Hf O Hf O O O O Hf Hf O O Hf Hf O O O Ba O Ba Dy O O Dy Ba O O Ba Ba O Ba", "tags": "00010011011110000011101100110101000001010110010010111111110011111000000011221221212122212111122122222211211112222122112211212112221121111212111211111111111111111", "positions_angstrom": [[3.497, 2.172, 6.454], [4.709, 10.22, 8.781], [0.591, 2.062, 8.816], [7.63, 2.654, 9.619], [2.102, 1.363, 6.464], [1.678, 7.81, 5.356], [0.859, 2.056, 10.399], [3.785, 5.372, 12.498], [9.574, 1.588, 8.472], [8.579, 0.339, 10.632], [6.978, 4.102, 9.938], [9.172, 5.169, 11.673], [9.202, 5.805, 13.17], [1.025, 2.388, 5.798], [9.637, 4.157, 6.547], [4.038, 8.484, 6.008], [7.383, 0.137, 8.423], [5.687, 0.768, 6.614], [3.202, 5.354, 9.966], [3.09, 4.468, 11.326], [10.024, 6.18, 10.664], [10.448, 8.305, 9.089], [4.857, 2.425, 10.335], [7.768, 5.12, 10.892], [1.365, 6.654, 7.737], [8.922, 6.267, 8.167], [8.279, 8.114, 10.215], [2.374, 7.808, 10.008], [2.509, 8.99, 6.114], [10.473, 9.292, 11.544], [2.26, 10.498, 5.589], [3.387, 2.933, 10.876], [4.19, 7.248, 8.385], [8.236, 1.189, 9.291], [9.948, 6.637, 5.821], [6.011, 10.142, 7.755], [7.526, 5.428, 6.127], [3.752, 6.862, 9.84], [5.747, 3.474, 6.529], [8.189, 9.282, 12.655], [4.978, 2.168, 7.068], [10.767, 4.688, 15.011], [9.678, 3.634, 11.683], [4.911, 2.234, 8.711], [9.001, 5.64, 6.676], [9.654, 7.085, 15.51], [5.216, 6.1, 6.489], [1.629, 1.094, 8.012], [5.199, 1.184, 15.481], [0.963, 3.523, 8.176], [4.599, 6.846, 12.552], [9.357, 7.14, 9.483], [8.095, 0.793, 15.26], [0.639, 2.934, 11.812], [9.462, 5.568, 14.836], [1.565, 4.292, 11.849], [5.665, 3.756, 10.778], [0.861, 1.896, 12.983], [6.573, 4.87, 8.582], [2.074, 9.091, 7.667], [8.269, 1.835, 16.514], [5.119, 1.091, 11.125], [8.093, 5.022, 15.544], [8.49, 1.5, 13.914], [8.881, 9.3, 11.199], [6.244, 4.941, 6.974], [4.938, 7.596, 7.016], [1.471, 7.997, 8.662], [6.199, 8.6, 7.289], [1.042, 6.544, 6.138], [1.518, 5.007, 5.854], [0.704, 3.779, 6.573], [10.293, 9.161, 19.859], [4.058, 10.56, 15.23], [6.92, 6.602, 22.255], [10.42, 4.079, 22.065], [6.703, 4.087, 19.899], [8.67, 5.486, 22.547], [8.666, 9.366, 24.001], [8.735, 0.136, 20.367], [6.92, 4.077, 22.063], [8.652, 4.742, 20.22], [3.42, 6.601, 22.256], [1.617, 10.18, 16.814], [5.17, 5.487, 22.547], [1.668, 0.239, 22.533], [8.673, 6.927, 24.067], [0.508, 4.862, 18.084], [10.419, 1.358, 22.247], [1.91, 7.552, 16.283], [8.693, 7.989, 20.188], [6.878, 10.411, 18.458], [5.164, 5.38, 20.397], [5.167, 9.367, 24.005], [5.17, 6.926, 24.07], [1.643, 10.032, 20.339], [6.917, 9.33, 22.051], [5.168, 4.113, 24.016], [10.42, 6.604, 22.245], [5.168, 1.671, 24.062], [10.42, 9.333, 22.049], [6.921, 8.076, 23.638], [5.075, 6.756, 18.467], [4.926, 2.84, 19.912], [3.42, 9.327, 22.051], [10.708, 8.925, 16.239], [10.714, 3.904, 19.865], [4.721, 7.663, 16.672], [9.742, 9.936, 18.024], [1.669, 5.487, 22.546], [10.42, 8.074, 23.632], [1.67, 4.113, 24.018], [1.669, 1.67, 24.064], [3.974, 10.274, 18.218], [3.42, 8.076, 23.638], [3.419, 1.354, 22.246], [9.973, 2.445, 18.74], [5.379, 1.21, 18.814], [10.42, 2.82, 23.645], [6.919, 2.82, 23.643], [7.127, 2.478, 18.775], [3.333, 9.186, 16.599], [8.668, 4.113, 24.019], [1.926, 2.856, 19.696], [3.418, 4.077, 22.062], [6.828, 7.722, 18.27], [3.109, 7.796, 18.719], [5.168, 0.238, 22.531], [1.665, 6.926, 24.067], [6.919, 1.354, 22.249], [8.643, 1.046, 18.506], [3.356, 4.148, 19.951], [8.669, 1.671, 24.066], [3.509, 9.305, 19.965], [5.145, 10.55, 20.472], [1.701, 5.393, 20.406], [10.917, 7.716, 18.578], [1.668, 9.366, 24.004], [1.808, 6.427, 17.945], [8.669, 0.24, 22.532], [9.053, 9.998, 15.462], [0.836, 9.27, 14.416], [6.973, 8.948, 19.9], [3.419, 2.82, 23.641], [4.882, 7.169, 10.921], [6.358, 5.0, 18.073], [5.597, 2.496, 14.66], [1.252, 7.21, 13.047], [3.605, 8.067, 12.932], [8.789, 6.284, 18.102], [6.724, 3.536, 16.331], [6.553, 0.172, 15.348], [5.075, 1.893, 16.958], [10.1, 0.108, 13.312], [5.754, 9.868, 12.67], [5.166, 8.015, 20.121], [3.482, 5.218, 18.199], [0.852, 2.699, 16.383], [2.886, 10.488, 10.32], [5.942, 6.908, 13.371], [7.015, 7.858, 15.344]]}, "notes_on_the_results": {"known_limit": "Where our DFT code holds a lanthanide's 4f shell in the core, it uses pslibrary's PAW files with an added f projector. That projector was set by agreement with VASP, so a repeat in VASP isn't wholly independent. "}, "run_times": ["melt and quench of 2 cells with the learned potential PET-MAD, 64 runs (161 atoms): 2,192 to 5,043 s each on 4 vCPUs (AMD EPYC, Intel Xeon).", "r²SCAN relaxation in our DFT code, 128 runs (161 atoms): 113 to 1,314 s each on 16 vCPUs (AMD EPYC, Intel Xeon).", "HSE06 single point in our DFT code, 4 runs (161 atoms): 537 to 1,134 s each on 16 vCPUs (AMD EPYC, Intel Xeon)."]}